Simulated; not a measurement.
{"formula": "Al4Sb3As", "space_group": "P-43m", "property": "barrier to an ion's migration", "of": {"ion": "Al", "charge": 3, "mechanism": "vacancy", "path": "the easiest"}, "method": {"name": "HSE06 in a supercell, on paths from nudged elastic bands in the learned potential PET-MAD", "program": "The DFT code, with UPET 0.3.1 and ASE 3.30 for the paths", "known_error": "In our tests on 21 barriers of charged defects in insulators, nearly all of them vacancies, HSE06 missed the measured one by 0.16 eV on average and was too low in 17, where r²SCAN missed by 0.13 eV; none of those had a charge of over 2, for which supercells err more."}, "notes": ["The barrier is the least energy, above the lowest form of one isolated vacancy, at which the hops that were found join into an endless path. The energy to make the vacancy, its binding to other defects, and zero-point motion are left out.", "The potential's own values and the size corrections come from structures that the learned potential PET-MAD relaxed and DFT didn't. The potential was trained on r²SCAN, and has no notion of charge.", "Each energy has its own size correction, for the strain between the defect and its periodic copies, which the potential finds in a cell of 256 atoms. By a sum over point charges, the charge's interaction with its copies makes the barrier too high by about 1.2 eV divided by the static permittivity, which wasn't calculated.", "HSE06 samples the supercell's whole zone with one special k-point.", "Fixed settings of the search for hops, unless a run says otherwise: BFGS relaxes the defect's forms to 0.015 eV/Å or for 150 steps, whichever comes first. A band starts with 5 to 9 images between its ends, and has springs of 1 eV/Å² and the improved tangent. FIRE moves it to 0.3 eV/Å or for 25 steps, and then, with its top image climbing and looser limits for the others, to 0.04 eV/Å or for 80 steps. A band that passes a resting place is split there. A top image that hasn't settled is then moved on its own, by BFGS. A hop is given up if its ends relax to other places, if over 0.12 eV/Å is left on its top image, or if an atom jumps over 2.2 Å between images. In a larger cell BFGS relaxes each form and saddle to 0.01 eV/Å or for 110 steps, with a saddle kept from moving along its band. Any band still running 120 minutes into the search is stopped, and so is any relaxation at 180 minutes.", "Fixed settings of DFT's correction of a hop: it takes up to 10 quasi-Newton steps, which start from the potential's force constants and move no atom over 0.2 Å. They end once the next is predicted to change the energy by under 0.02 eV, or 0.06 after the last that is allowed, and that change is added. A saddle whose first forces reach 0.15 eV/Å (rms) is also tested by a step off it, if any step is left. HSE06 takes its own such steps after the semilocal functional's, from that one's geometry and force constants wherever it has settled the cell.", "The values leave out spin–orbit coupling.", "The remaining notes are on the crystal's structure and ground state.", "Without spin–orbit coupling, a narrow gap in r²SCAN+rVV10 of a compound of Sb, Te, Hg or Tl can be too wide as well as too narrow.", "With spin–orbit coupling a gap in r²SCAN+rVV10 is usually too narrow, so it needn't be nearer the real one than the gap without."], "caution": "Some of these results are doubtful; see the notes after them.", "values": {"barrier_eV": 1.77, "path_crosses_the_crystal": "in all three directions", "hops_calculated_in_DFT": [{"between": "two Al sites", "length_Å": 4.27, "direction": "along ⟨110⟩", "saddle_above_the_lowest_form_eV": 1.77}], "neighbours_of_the_moving_ion": {"at_the_limiting_saddle": "3 Sb at 2.58 to 2.90 Å and 2 As at 2.88 to 3.01 Å", "nearest_other_atom_there": "Al at 3.31 Å", "nearest_Sb_there_had_they_not_moved": "2.21 to 3.13 Å", "nearest_Sb_when_it_is_on_its_lattice_site": "3 at 2.65 Å"}, "size_correction_in_the_barrier_eV": -0.05, "by_the_learned_potential_alone": {"barrier_eV": 1.24, "energies_along_the_limiting_hop_without_size_correction_eV": [0.0, 0.38, 1.06, 1.17, 1.29, 1.19, 0.78, 0.2, 0.0], "limiting_hop_bows_by_Å": 0.9}}, "structure": {"cell": {"a": 6.035}, "sites": [["Al", "4e", 0.2402, 0.2402, 0.2402], ["Sb", "3c", 0, 0.5, 0.5], ["As", "1a", 0, 0, 0]], "relaxed_in": "r²SCAN+rVV10", "starting_structure": "an ordered model of a disordered alloy, made by putting other elements into a structure from the Materials Project or the Crystallography Open Database and relaxing it with the learned potential PET-OMat"}, "ground_state": {"method": "r²SCAN+rVV10", "program": "dft", "energy_above_hull_meV_per_atom": 25, "magnetic_order": "none"}, "notes_on_the_results": {"notes": ["The supercell has 64 atoms and repeats every 12.1 Å, with the crystal's lattice held. The vacancy is made by removing Al³⁺, against a uniform background charge, so no polaron goes with it. A real vacancy may take a lower charge than that. The lattice is r²SCAN+rVV10's, and HSE06's own could give another barrier. Nothing is added to HSE06 for the dispersion forces that the ground state's method has. The potential has no notion of charge, so its own energies may be those of another charge.", "For comparison, r²SCAN+rVV10 by the DFT code puts the limiting saddle 1.74 eV above the same form of the vacancy, with the same correction for the cell's size, where HSE06 has 1.77.", "On the vacancy and the saddle as r²SCAN+rVV10 had relaxed them, HSE06 found forces of 0.04 and 0.04 eV/Å (rms), so small that the gain from relaxing was only estimated.", "In the supercell the potential has 1.29 eV for the saddle that limits its own easiest path, and on the same structures, with no atom moved, a second potential, PET-OMat, has 1.12 eV.", "The search follows a limited number of forms and hops, and can miss a lower path. Of 4 candidate hops, 3 were followed to a saddle."]}, "run_times": {"this_property": ["HSE06 single point, 3 runs: from 8 s (8 atoms, 3×3×3 k-mesh) to 62 s (63 atoms, 1 k-point, charged cell) on 16 vCPUs (AMD EPYC), summing to 2.1 min.", "r²SCAN+rVV10 single point, 14 runs: from 6 s (8 atoms, 3×3×3 k-mesh) to 40 s (63 atoms, 1 k-point, charged cell) on 4 vCPUs (AMD EPYC), summing to 6.8 min.", "The learned potential PET-MAD, relaxations and nudged elastic bands for a vacancy's hops (63 atoms, at least 3 paths, minima and saddles relaxed again with 255 atoms): 2.2 min on 16 vCPUs (Intel Xeon).", "The learned potential PET-MAD, finite-difference Hessian to precondition DFT's steps, 2 runs (63 atoms): 38 to 40 s each on 4 vCPUs (Intel Xeon).", "Together these used 1.7 vCPU-hours."]}}